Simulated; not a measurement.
{"formula": "Mg7Ti", "space_group": "Fm-3m", "property": "altermagnetism and spin splitting", "method": {"name": "r²SCAN", "program": "dft", "known_error": "Its classing of a given order agreed with a second analysis for all 137 antiferromagnets in our tests, so it is as sure as the calculated order and structure."}, "notes": ["The remaining notes are on the crystal's structure and ground state.", "r²SCAN can give a metal moments that are too large, or that the real one lacks, and can choose the wrong order."], "caution": "The crystal's structure or ground state is in some doubt; see the notes after the results.", "structure": {"cell": {"a": 8.869}, "sites": [["Mg", "4a", 0, 0, 0], ["Mg", "24d", 0, 0.25, 0.25], ["Ti", "4b", 0.5, 0.5, 0.5]], "relaxed_in": "r²SCAN", "starting_structure": "a calculated one from the Alexandria database"}, "values": {"is_altermagnet": false, "largest_spin_moment_within_a_sphere_μB": 1.68}, "ground_state": {"method": "r²SCAN", "program": "dft", "energy_above_hull_meV_per_atom": 76, "magnetic_order": "antiferromagnetic"}, "notes_on_the_results": {"notes": ["In the calculated order, spins are opposed in 2/3 of the Ti–Ti pairs at 6.27 Å and in none at 8.87 Å. The real crystal's pattern can be another.", "It isn't an altermagnet, since a translation takes one spin's atoms to the other's, which makes the two spins' bands the same at every k-point. None of the orders that were searched is one.", "The remaining notes are on the crystal's structure and ground state.", "Learned potentials relaxed some other structures of this formula and put them higher, and DFT didn't calculate them, so one may still be lower.", "In its magnetic order, a distortion strains the crystal by up to 2.1%, which is averaged out in the structure that is given."]}}